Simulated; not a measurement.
{"formula": "ScCoPtGa", "space_group": "F-43m", "property": "altermagnetism and spin splitting", "method": {"name": "r²SCAN", "program": "dft", "known_error": "Its classing of a given order agreed with a second analysis for all 137 antiferromagnets in our tests, so it is as sure as the calculated order and structure."}, "notes": ["The values leave out spin–orbit coupling.", "The remaining notes are on the crystal's structure and ground state.", "r²SCAN puts the magnetic metals Cr, Fe and Co too low in energy beside many of their compounds, so one that has been made can seem unstable, most of all where that element is among its competing phases.", "r²SCAN can give a metal moments that are too large, or that the real one lacks, and can choose the wrong order."], "caution": "The crystal's structure or ground state is in some doubt; see the notes after the results.", "values": {"is_altermagnet": false, "largest_spin_moment_within_a_sphere_μB": 1.59}, "structure": {"cell": {"a": 6.205}, "sites": [["Sc", "4a", 0, 0, 0], ["Co", "4c", 0.25, 0.25, 0.25], ["Pt", "4d", 0.75, 0.75, 0.75], ["Ga", "4b", 0.5, 0.5, 0.5]], "relaxed_in": "r²SCAN", "starting_structure": "a calculated one from the Open Quantum Materials Database"}, "ground_state": {"method": "r²SCAN", "program": "dft", "energy_above_hull_meV_per_atom": 89, "magnetic_order": "antiferromagnetic"}, "notes_on_the_results": {"notes": ["In the calculated order, spins are opposed in 2/3 of the Co–Co pairs at 4.39 Å and in none at 6.20 Å. The real crystal's pattern can be another.", "It isn't an altermagnet, since a translation takes one spin's atoms to the other's, which makes the two spins' bands the same at every k-point. None of the orders that were searched is one.", "The remaining notes are on the crystal's structure and ground state.", "In its magnetic order, a distortion strains the crystal by up to 0.2%, which is averaged out in the structure that is given."]}}